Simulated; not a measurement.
{"formula": "YbTe3O8", "space_group": "P-1", "property": "band gap", "method": {"name": "HSE06, without phonons or spin–orbit coupling", "program": "dft", "known_error": "In our tests HSE06 left no gap in two magnets that are measured to have one of about 1 eV or more."}, "notes": ["The calculation keeps the crystal's symmetry, so it could miss a gap that needs orbitals or charges to order, or atoms to pair.", "The remaining notes are on the crystal's structure and ground state.", "r²SCAN binds trivalent Yb too weakly, by about 0.6 eV for each Yb atom beyond its usual error, and divalent YbCl₂ by 0.4, in our tests against measurement. It also puts Yb's filled 4f levels too high, which narrows the gap of a compound of divalent Yb or closes it.", "r²SCAN can give a metal moments that are too large, or that the real one lacks, and can choose the wrong order."], "caution": "Some of these results are doubtful; see the notes after them.", "values": {"band_gap_eV": 0.0, "sizes_of_the_largest_moments_within_atomic_spheres_μB": {"Yb": 0.84}}, "structure": {"cell": {"a": 5.591, "b": 6.842, "c": 9.728, "alpha": 73.58, "beta": 74.62, "gamma": 66.65}, "sites": [["Yb", "2i", 0.4405, 0.2435, 0.7536], ["Te", "1a", 0, 0, 0], ["Te", "1g", 0, 0.5, 0.5], ["Te", "2i", 0.1438, 0.9115, 0.6404], ["Te", "2i", 0.3054, 0.4298, 0.1455], ["O", "2i", 0.0114, 0.698, 0.0921], ["O", "2i", 0.1332, 0.5951, 0.6374], ["O", "2i", 0.1341, 0.0062, 0.1632], ["O", "2i", 0.2075, 0.9464, 0.4129], ["O", "2i", 0.2193, 0.1909, 0.5942], ["O", "2i", 0.3102, 0.5189, 0.328], ["O", "2i", 0.3442, 0.9279, 0.8895], ["O", "2i", 0.4134, 0.453, 0.9138]], "relaxed_in": "r²SCAN", "starting_structure": "a guess, made by putting other elements into another crystal's structure, and relaxing or resizing it with learned potentials"}, "ground_state": {"method": "r²SCAN", "program": "dft", "energy_above_hull_meV_per_atom": 47, "band_gap_eV": 0.0, "band_gap_with_spin_orbit_eV": 0.0, "magnetic_order": "antiferromagnetic", "kind_of_order_is_decided_in_this_method": false}, "notes_on_the_results": {"notes": ["The bands touch, cross or nearly do, so any gap is under 0.05 eV.", "The band edges aren't followed once the gap has closed, so how far the bands overlap or have crossed is unknown.", "The moments change markedly in HSE06: one on Yb is 0.84 μB and has turned over, against 0.56 μB in r²SCAN.", "The remaining notes are on the crystal's structure and ground state.", "The crystal's relaxation began in space group C2/c with 24 atoms in the primitive cell, and didn't keep that symmetry.", "The magnetic order is undecided, since the lowest states are too close to rank with confidence.", "With an open 4f shell on Yb, the crystal may really have a gap: in our tests r²SCAN left none in NaYbS₂, to which HSE06 gave 2.2 eV."]}, "run_times": {"this_property": ["HSE06 single point with band energies (48 atoms, 16 k-points, bands at 7 k-points, spin-polarised): 4.7 h on 32 vCPUs (AMD EPYC)."]}}